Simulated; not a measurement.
{"series": "Core levels of the products of the adsorption of oxidants on bare InP(110)", "what_changes": "the oxidant", "about": "These values are gathered from the members' own records, and the series may have further members that aren't given here. A pair of members is compared in the methods that have both. The methods disagree on it if two put it in opposite orders, each by more than any stated margin, and it's otherwise too close to tell if one is within that margin. Signs are counted likewise. A percentage is null where the mean size is within the margin. Agreement between methods doesn't show that they're right.", "quantities": [{"quantity": "O 1s binding energy from the clean face's vacuum level, in eV", "methods_and_checks": ["Plane-wave PAW DFT in VASP 6.6.1, as the difference of total energies with and without a core hole, corrected on a surface for the hole's periodic images. Each functional takes the same structure, which r²SCAN+rVV10 in our DFT code relaxed, mostly from a learned potential's proposal. Each element's binding energies are tied to one measured line, so the functionals' agreement on their size shows little, and it's their changes between members that test them. The runs have a frozen core, and on our test molecules r²SCAN's 2p shifts of Al, Si, P and S were on average 6 to 7% larger than all-electron PySCF's, by up to 0.6 eV, and some metals' were off by as large a share or more. A small shift whose initial- and final-state parts nearly cancel can be off by a larger one. A member with unlike atoms of an element gives the sort that its note names. Unless the quantity names an element, that atom can be of another element from one member to the next, as the one that binds comes first. Outside metals each face has its own zero, its vacuum level, so a change of binding energy between faces includes that of their potentials, and spectra wouldn't show it as it stands. Members can differ in their site and coverage, and their own records have the known errors."], "members": [{"member": "H2O2", "note": "1s of O, bonded to P of the surface; its sort is unchecked against measurements", "r²SCAN": 534.7, "HSE06": 534.52, "PBEsol": 534.83}, {"member": "O3", "note": "1s of O, bonded to P and In of the surface; its sort is unchecked against measurements", "r²SCAN": 535.58, "HSE06": 535.48, "PBEsol": 535.6}, {"member": "N2O", "note": "1s of O, bonded to P of the surface; its sort is unchecked against measurements", "r²SCAN": 534.07, "HSE06": 533.87, "PBEsol": 534.22}], "agreement": {"margin": 0.1, "all methods": {"on_each_member's_sign": {"agree": 3, "disagree": 0}, "on_each_pair's_order": {"agree": 3, "disagree": 0}}, "HSE06 against r²SCAN": {"on_each_member's_sign": {"agree": 3, "disagree": 0}, "on_each_pair's_order": {"agree": 3, "disagree": 0}, "mean_difference": -0.16, "mean_absolute_difference_as_percent_of_the_mean_size": 0.0, "mean_absolute_difference_in_changes_between_members_as_percent_of_their_mean_size": 6.6}, "PBEsol against r²SCAN": {"on_each_member's_sign": {"agree": 3, "disagree": 0}, "on_each_pair's_order": {"agree": 3, "disagree": 0}, "mean_difference": 0.1, "mean_absolute_difference_as_percent_of_the_mean_size": 0.0, "mean_absolute_difference_in_changes_between_members_as_percent_of_their_mean_size": 8.6}}}, {"quantity": "shift of the named atom's line from the free molecule's, in eV", "methods_and_checks": ["Plane-wave PAW DFT in VASP 6.6.1, as the difference of total energies with and without a core hole, corrected on a surface for the hole's periodic images. Each functional takes the same structure, which r²SCAN+rVV10 in our DFT code relaxed, mostly from a learned potential's proposal. Each element's binding energies are tied to one measured line, so the functionals' agreement on their size shows little, and it's their changes between members that test them. The runs have a frozen core, and on our test molecules r²SCAN's 2p shifts of Al, Si, P and S were on average 6 to 7% larger than all-electron PySCF's, by up to 0.6 eV, and some metals' were off by as large a share or more. A small shift whose initial- and final-state parts nearly cancel can be off by a larger one. A member with unlike atoms of an element gives the sort that its note names. Unless the quantity names an element, that atom can be of another element from one member to the next, as the one that binds comes first. Outside metals each face has its own zero, its vacuum level, so a change of binding energy between faces includes that of their potentials, and spectra wouldn't show it as it stands. Members can differ in their site and coverage, and their own records have the known errors."], "members": [{"member": "H2O2", "note": "1s of O, bonded to P of the surface; counted from free H2O2's O bonded to H and O; its sort is unchecked against measurements", "r²SCAN": -6.17, "HSE06": -6.37, "PBEsol": -6.14}, {"member": "O3", "note": "1s of O, bonded to P and In of the surface; counted from free O3's O bonded to O; its sort is unchecked against measurements", "r²SCAN": -6.17, "HSE06": -6.28, "PBEsol": -6.17}, {"member": "N2O", "note": "1s of O, bonded to P of the surface; counted from free N2O's O bonded to N; its sort is unchecked against measurements", "r²SCAN": -7.73, "HSE06": -7.81, "PBEsol": -7.6}], "agreement": {"margin": 0.1, "all methods": {"on_each_member's_sign": {"agree": 3, "disagree": 0}, "on_each_pair's_order": {"agree": 2, "disagree": 0, "too_close_to_tell": 1}}, "HSE06 against r²SCAN": {"on_each_member's_sign": {"agree": 3, "disagree": 0}, "on_each_pair's_order": {"agree": 2, "disagree": 0, "too_close_to_tell": 1}, "mean_difference": -0.13, "mean_absolute_difference_as_percent_of_the_mean_size": 1.9, "mean_absolute_difference_in_changes_between_members_as_percent_of_their_mean_size": 7.7}, "PBEsol against r²SCAN": {"on_each_member's_sign": {"agree": 3, "disagree": 0}, "on_each_pair's_order": {"agree": 2, "disagree": 0, "too_close_to_tell": 1}, "mean_difference": 0.0533, "mean_absolute_difference_as_percent_of_the_mean_size": 0.8, "mean_absolute_difference_in_changes_between_members_as_percent_of_their_mean_size": 8.3}}}, {"quantity": "shift from the substrate's own line, of a surface atom that the species has changed, in eV", "methods_and_checks": ["Plane-wave PAW DFT in VASP 6.6.1, as the difference of total energies with and without a core hole, corrected on a surface for the hole's periodic images. Each functional takes the same structure, which r²SCAN+rVV10 in our DFT code relaxed, mostly from a learned potential's proposal. Each element's binding energies are tied to one measured line, so the functionals' agreement on their size shows little, and it's their changes between members that test them. The runs have a frozen core, and on our test molecules r²SCAN's 2p shifts of Al, Si, P and S were on average 6 to 7% larger than all-electron PySCF's, by up to 0.6 eV, and some metals' were off by as large a share or more. A small shift whose initial- and final-state parts nearly cancel can be off by a larger one. A member with unlike atoms of an element gives the sort that its note names. Unless the quantity names an element, that atom can be of another element from one member to the next, as the one that binds comes first. Outside metals each face has its own zero, its vacuum level, so a change of binding energy between faces includes that of their potentials, and spectra wouldn't show it as it stands. Members can differ in their site and coverage, and their own records have the known errors."], "members": [{"member": "H2O2", "note": "3d5/2 of surface In bonded to 3 P, and to O of the species; its sort is unchecked against measurements", "r²SCAN": -0.02, "HSE06": -0.02, "PBEsol": -0.01}, {"member": "O3", "note": "2p3/2 of surface P bonded to In, and to 3 O of the species; its sort is unchecked against measurements", "r²SCAN": 3.47, "HSE06": 3.48, "PBEsol": 3.09}, {"member": "N2O", "note": "2p3/2 of surface P bonded to 3 In, and to O of the species; its sort is unchecked against measurements", "r²SCAN": 1.32, "HSE06": 1.29, "PBEsol": 1.21}], "agreement": {"margin": 0.1, "all methods": {"on_each_member's_sign": {"agree": 2, "disagree": 0, "too_close_to_tell": 1}, "on_each_pair's_order": {"agree": 3, "disagree": 0}}, "HSE06 against r²SCAN": {"on_each_member's_sign": {"agree": 2, "disagree": 0, "too_close_to_tell": 1}, "on_each_pair's_order": {"agree": 3, "disagree": 0}, "mean_difference": -0.00667, "mean_absolute_difference_as_percent_of_the_mean_size": 0.8, "mean_absolute_difference_in_changes_between_members_as_percent_of_their_mean_size": 1.1}, "PBEsol against r²SCAN": {"on_each_member's_sign": {"agree": 2, "disagree": 0, "too_close_to_tell": 1}, "on_each_pair's_order": {"agree": 3, "disagree": 0}, "mean_difference": -0.16, "mean_absolute_difference_as_percent_of_the_mean_size": 10.4, "mean_absolute_difference_in_changes_between_members_as_percent_of_their_mean_size": 11.2}}}]}